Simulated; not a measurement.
{"formula": "Y3CrB7", "space_group": "Cmcm", "property": "orbital make-up of the electronic states", "method": {"name": "r²SCAN, with Löwdin's projections of the states", "program": "our DFT code", "known_error": "In our tests on 61 crystals, our DFT code and VASP agreed within 0.05 eV on a centre and 1 point on a share nine times in ten, but another choice of orbitals often changes a share by 10 to 60% of itself, and typically moves a centre by 0.1 eV, or by 0.3 for an early metal's d and 0.7 for a metal's p."}, "notes": ["Our DFT code projects the states on free atoms' orbitals, made orthogonal by Löwdin's method, and our own script averages over energy, so counts and shares are approximate.", "A shell's centre is the mean energy of the middle 80% of its filled states, over all its element's atoms, and its marks are the means around their 10% and 90% points. Its count includes its share of the bonds, so a formally empty shell has one too.", "Energies are from the Fermi level, and states are counted down to −17 eV. A shell may have gaps between its marks, so its centre is a mean and needn't be a level. Weight in a distant band can pull a mark far out, and the centre too.", "Densities of states are of both spins, and are converged to about 5%, except beside narrow peaks and in dips. Those at the Fermi level are averaged over about 0.1 eV, so beside a steep edge they take in its tail.", "The rest of the states lies in shells that aren't named, such as most elements' outer s, or in no orbital, as between the atoms. Most metals' empty p shells aren't projected on, so their neighbours' counts and shares take in part of that weight.", "The d shell of Y is wide enough to take in part of the neighbours' states, so its weight in the filled states and at the Fermi level can be too high.", "The remaining notes are on the crystal's structure and ground state.", "r²SCAN can give a metal moments that are too large, or that the real one lacks, and can choose the wrong order."], "values": {"filled_shells": {"Y 4d": {"electrons_per_atom": 2.0, "centre_eV": -2.97, "lower_mark_eV": -8.4, "upper_mark_eV": -0.5}, "Cr 3d": {"electrons_per_atom": 4.9, "centre_eV": -2.17, "lower_mark_eV": -5.9, "upper_mark_eV": -0.7}, "B 2p": {"electrons_per_atom": 2.5, "centre_eV": -3.54, "lower_mark_eV": -8.0, "upper_mark_eV": -1.2}}, "states_at_the_fermi_level_per_eV_per_atom": 0.18, "mean_states_per_eV_per_atom_in_ranges_from_the_fermi_level": {"−1.5 to 0 eV": 0.38, "−0.3 to 0 eV": 0.23, "0 to 0.3 eV": 0.19, "0 to 1.5 eV": 0.22}, "shares_at_the_fermi_level_percent": {"Y 4d": 48, "B 2p": 28, "Cr 3d": 20, "the rest": 5}, "states_at_the_fermi_level_per_eV_per_atom_of_its_element": {"Y 4d": 0.32, "Cr 3d": 0.39, "B 2p": 0.079}}, "structure": {"cell": {"a": 3.456, "b": 15.829, "c": 9.361}, "sites": [["Y", "4c", 0, 0.2424, 0.25], ["Y", "8f", 0, 0.1054, 0.5602], ["Cr", "4c", 0, 0.0535, 0.25], ["B", "4c", 0, 0.4595, 0.25], ["B", "8f", 0, 0.2732, 0.5329], ["B", "8f", 0, 0.3694, 0.6512], ["B", "8f", 0, 0.4788, 0.5966]], "relaxed_in": "r²SCAN", "starting_structure": "a calculated one from the Alexandria database"}, "ground_state": {"method": "r²SCAN", "program": "our DFT code", "energy_above_hull_meV_per_atom": 0, "magnetic_order": "antiferromagnetic"}, "notes_on_the_results": {"notes": ["Within 1.5 eV of the Fermi level the density of states, per eV and atom and averaged over about 0.1 eV, is highest (0.61) at the lower end of that range. Within 1.5 eV of the Fermi level it is lowest (0.13) at +0.35 eV."]}, "run_times": {"this_property": ["Our DFT code, r²SCAN single point with density of states (44 atoms, 120 k-points, 665-point k-mesh for the density of states, spin-polarised): 6.0 min on 16 vCPUs (AMD EPYC)."]}}